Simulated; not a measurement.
{"formula": "Sc2(CN2)3", "space_group": "C2/m", "property": "electronic permittivity and Born charges", "method": {"name": "HSE06 perturbation theory, with the ions held, on the structure from r²SCAN", "program": "dft", "known_error": "In our tests of HSE06 on 19 crystals without moments, the electronic permittivity was typically 2% from the measured one, and at worst 35% too low."}, "notes": ["The indices and the reflectance, at normal incidence, hold well below the gap and above the vibrations, and the polarisability is by Clausius and Mossotti's relation. A single permittivity is a mean over directions, and the single index and the reflectance follow from the mean electronic permittivity. The principal indices are listed lowest first, and the birefringence is their spread.", "Tensors have x along a and y in the plane of a and b, and a Born tensor is that of the atom at its site's listed position, with a row for each direction of the field. An element's sites are numbered in the structure's order.", "The structure's stability wasn't tested in HSE06.", "The remaining notes are on the crystal's structure and ground state.", "The gap in r²SCAN is typically 20 to 30% too narrow, by our tests."], "values": {"electronic_permittivity": 4.82, "refractive_index": 2.19, "principal_refractive_indices": [1.866, 1.953, 2.675], "birefringence": 0.808, "reflectance_below_the_gap": 0.14, "electronic_polarisability_Å3_per_formula_unit": 16.1, "electronic_permittivity_tensor": [[3.84, 0, 0.31], [0, 3.48, 0], [0.31, 0, 7.13]], "born_charges_e": [{"site": "Sc", "mean": 4.31, "tensor": [[3.73, 0, 0.29], [0, 3.55, 0], [0.09, 0, 5.66]]}, {"site": "C1", "mean": 2.13, "tensor": [[0.19, 0, 0.07], [0, 0.47, 0], [0.27, 0, 5.73]]}, {"site": "C2", "mean": 1.95, "tensor": [[0.52, 0, 0.46], [0, 0.16, 0], [0.47, 0, 5.16]]}, {"site": "N1", "mean": -2.57, "tensor": [[-1.84, 0, -0.27], [0, -0.82, 0], [-0.31, 0, -5.04]]}, {"site": "N2", "mean": -2.57, "tensor": [[-1.68, 0, -0.22], [0, -1.65, 0], [-0.24, 0, -4.39]]}, {"site": "N3", "mean": -2.18, "tensor": [[-0.81, 0, -0.29], [0, -1.48, 0], [-0.14, 0, -4.25]]}]}, "structure": {"cell": {"a": 13.624, "b": 3.507, "c": 5.061, "beta": 95.84}, "sites": [["Sc", "4i", 0.1331, 0, 0.5651], ["C", "2a", 0, 0, 0], ["C", "4i", 0.3287, 0, 0.9074], ["N", "4i", 0.0131, 0, 0.2424], ["N", "4i", 0.3087, 0, 0.6628], ["N", "4i", 0.3449, 0, 0.1455]], "relaxed_in": "r²SCAN", "starting_structure": "a calculated one from the Alexandria database"}, "ground_state": {"method": "r²SCAN", "program": "dft", "energy_above_hull_meV_per_atom": 66, "magnetic_order": "none"}, "notes_on_the_results": {"notes": ["The remaining notes are on the crystal's structure and ground state.", "The crystal lies 66 meV per atom above another structure of this formula, one from the Materials Project in space group R-3c."]}, "run_times": {"this_property": ["HSE06 single point (11 atoms, 36 k-points): 8 s on 16 vCPUs (AMD EPYC).", "HSE06 DFPT permittivity and Born charges with their ground state (11 atoms, 36 k-points, further k-points of its own for the field's response): 32 s on 16 vCPUs (AMD EPYC).", "Together these used 11 vCPU-minutes."]}}